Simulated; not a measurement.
{"material": "Mg₃La on Si(110)", "family": "metallic compounds on silicon and germanium", "design": {"semiconductor": "Si", "face": "(110)", "contact": "Mg3La"}, "name": "Mg₃La on Si(110)", "semiconductor": "Si", "semiconductor_face": "(110)", "contact": "Mg3La", "contact_structure": "relaxed from COD 1539226", "contact_space_group": "Fm-3m", "spin": "none, so any magnetic order is left out", "terminating_element": null, "segregated_element": null, "method": "Periodic cells of alternating semiconductor and contact, each with two interfaces and its own orientation of the contact, which takes the strain. The learned potential PET-MAD chose each cell's endings and arrangement. Our DFT code then relaxed all but the semiconductor's middle in r²SCAN (PAW, 480 eV). A barrier joins r²SCAN's Fermi level to the bulk's HSE06 band edges through the electrostatic potential in that middle, with spin–orbit coupling in the valence edge. It and the interface energy are means of the cell's two interfaces. The interface energy is against the bulk semiconductor and the strained contact, whose strain energy is the learned potential's, at the chemical potentials given, which are in the middle of any range that is left free, and against the pure element for any added atoms. That with no reservoir has each cell at the potentials that favour it least, of those that the two crystals allow. A relaxation has settled once its forces are under 0.12 eV/Å and the next step promises under 0.03 eV, or once they are under 0.35 eV/Å and two steps have gained under 0.03 eV.", "check_against_measurements": {"summary": "This method failed its comparison with measurements on such contacts. Against published barriers of 12 compound contacts on Si and Ge, half of them sputtered nitrides and most with one reading, it was 0.30 eV off (root mean square). The difference between two contacts was 0.36 eV off, which is worse than the 0.26 eV of predicting none, and had the right sign in only 7 of 18 pairs that differ by 0.2 eV or more. Three of the nitrides, including the worst miss, had an amorphous layer at the interface, which the calculation lacks, but it fails without them too. SiGe and interface energies are unchecked. So these values are this method's, and aren't known to be a real contact's.", "properties": {}}, "notes": ["every interface is clean and at 0 K; the search lets the outer 3 to 4 Å of each crystal mix, which for a reactive metal can take up most or all of the contact, as that may be only 11 Å thick", "the search is short and can miss the lowest arrangement, and the barriers have no image lowering or band bending", "the k-mesh is shifted to leave out the zone's centre, so states at a band's very edge aren't sampled; a negative barrier means that the Fermi level lies in the band, and its size is rough", "VASP supplied the band edges' small steps from the k-mesh to the true extrema, and the spin–orbit shift"], "caution": "Some of these results are doubtful; see the notes after them.", "electron_barrier_eV": 0.47, "hole_barrier_eV": 0.65, "hse06_band_gap_eV": 1.12, "interface_energy_J_per_m2": -0.62, "interface_energy_with_no_reservoir_J_per_m2": -0.4, "values_are": "means over the cells", "cells_without_a_result": 0, "barrier_standard_error_eV": 0.25, "barrier_standard_error_is": "from the difference between a cell's two interfaces", "chemical_potentials_against_the_elements_eV": {"Si": 0.0, "Mg": -0.1, "La": -0.31}, "cells": [{"contact_face": "(110)", "contact_strains_percent": [2.6, 2.6], "area_angstrom2": 41.8, "formula": "La9Mg16Si54", "electron_barrier_eV": 0.47, "hole_barrier_eV": 0.65, "interface_energy_J_per_m2": -0.62, "rough_electron_barriers_at_the_semiconductors_upper_and_lower_faces_from_the_field_in_its_middle_eV": [0.22, 0.72], "depth_of_the_deepest_atom_whose_bonding_differs_from_the_bulks_angstrom": 3.7, "k_mesh": [6, 4, 1], "largest_force_eV_per_angstrom": 0.103, "relaxation_settled": true, "thickest_mixed_layer_angstrom": 3.5, "contact_atoms": 25, "contact_atoms_over_3.6_angstrom_from_the_semiconductors": 9, "structure_from_the_learned_potential": {"lattice_angstrom": [[0.0, 5.44, 0.0], [-7.693, 0.0, 0.0], [-0.856, 1.193, 41.772]], "species": ["Mg", "Mg", "Mg", "La", "Si", "Mg", "Mg", "La", "Si", "Si", "Si", "La", "La", "Si", "Si", "Si", "Si", "Si", "Si", "Si", "Si", "Si", "Si", "Si", "Si", "Si", "Si", "Si", "Si", "Si", "Si", "Si", "Si", "Si", "Si", "Si", "Si", "Si", "Si", "Si", "Si", "Si", "Si", "Si", "Si", "Si", "Si", "Si", "Si", "Si", "Si", "Si", "Si", "Si", "Si", "Si", "Si", "Si", "Si", "La", "Mg", "La", "Mg", "Si", "Si", "Si", "Si", "Mg", "Mg", "Mg", "La", "Mg", "La", "Mg", "Mg", "Mg", "La", "Mg", "Mg"], "cartesian_positions_angstrom": [[-1.04, 3.907, -16.167], [-6.847, 1.373, -16.079], [-2.839, 1.248, -15.832], [-4.936, 4.042, -15.757], [-7.262, 3.018, -13.827], [-2.616, 3.365, -13.397], [-4.935, 1.3, -13.414], [-0.574, 0.331, -13.302], [-5.433, 4.103, -12.752], [-5.759, 0.065, -10.802], [-2.018, 5.355, -10.768], [-7.66, 2.784, -10.541], [-3.828, 2.708, -10.331], [-7.738, 0.137, -9.404], [-3.864, 0.092, -9.298], [-5.774, 2.652, -7.82], [-1.894, 2.672, -7.828], [-7.673, 4.057, -7.602], [-3.847, 4.015, -7.532], [-5.775, 1.381, -5.816], [-1.914, 1.388, -5.825], [-3.845, 0.036, -5.722], [0.001, 0.025, -5.738], [-3.846, 4.08, -3.846], [0.0, 4.08, -3.846], [-1.923, 2.72, -3.846], [-5.77, 2.72, -3.846], [-1.923, 1.36, -1.923], [-5.77, 1.36, -1.923], [0.0, 0.0, -1.923], [-3.846, 0.0, -1.923], [0.0, 4.08, 0.0], [-3.846, 4.08, 0.0], [-5.77, 2.72, 0.0], [-1.923, 2.72, 0.0], [-5.77, 1.36, 1.923], [-1.923, 1.36, 1.923], [-3.846, 0.0, 1.923], [0.0, 0.0, 1.923], [-3.846, 4.08, 3.846], [0.0, 4.08, 3.846], [-1.923, 2.72, 3.846], [-5.77, 2.72, 3.846], [-1.929, 1.358, 5.773], [-5.77, 1.355, 5.763], [-0.006, -0.007, 5.778], [-3.848, 0.0, 5.774], [-5.76, 2.722, 7.675], [-0.012, 4.052, 7.695], [-1.948, 2.708, 7.706], [-3.846, 4.09, 7.71], [-7.7, 0.016, 9.576], [-5.783, 1.341, 9.574], [-1.92, 1.359, 9.649], [-3.853, 5.402, 9.692], [-5.94, 2.692, 11.45], [-1.762, 2.796, 11.524], [-3.883, 3.94, 11.592], [-7.68, 4.318, 11.616], [-3.7, 1.153, 12.956], [-0.091, 1.197, 13.262], [-5.82, 3.86, 14.157], [-1.85, 3.79, 14.256], [-5.747, 1.076, 15.415], [-1.906, 0.855, 15.514], [-3.742, 2.419, 15.899], [-0.048, 2.421, 15.924], [-3.998, 5.046, 17.116], [-7.503, 5.061, 17.164], [-5.748, 2.332, 18.018], [-1.902, 2.264, 18.305], [-7.468, 2.27, 20.796], [-5.743, 4.996, 20.26], [-4.043, 2.274, 20.76], [-1.903, 4.992, 20.654], [-3.949, 4.976, 23.118], [-1.956, 2.252, 23.143], [0.126, 4.956, 23.127], [-5.707, 2.297, 23.331]]}, "structure_relaxed_in_r2scan": {"lattice_angstrom": [[0.0, 5.44, 0.0], [-7.693, 0.0, 0.0], [-0.89, 1.153, 41.77]], "species": ["Mg", "Mg", "Mg", "La", "Si", "Mg", "Mg", "La", "Si", "Si", "Si", "La", "La", "Si", "Si", "Si", "Si", "Si", "Si", "Si", "Si", "Si", "Si", "Si", "Si", "Si", "Si", "Si", "Si", "Si", "Si", "Si", "Si", "Si", "Si", "Si", "Si", "Si", "Si", "Si", "Si", "Si", "Si", "Si", "Si", "Si", "Si", "Si", "Si", "Si", "Si", "Si", "Si", "Si", "Si", "Si", "Si", "Si", "Si", "La", "Mg", "La", "Mg", "Si", "Si", "Si", "Si", "Mg", "Mg", "Mg", "La", "Mg", "La", "Mg", "Mg", "Mg", "La", "Mg", "Mg"], "cartesian_positions_angstrom": [[-1.009, 3.893, -16.131], [-6.823, 1.352, -16.057], [-2.821, 1.242, -15.826], [-4.88, 3.993, -15.699], [-7.275, 3.025, -13.791], [-2.59, 3.369, -13.381], [-4.961, 1.293, -13.374], [-0.567, 0.308, -13.267], [-5.44, 4.118, -12.735], [-5.762, 0.075, -10.771], [-2.052, 5.354, -10.77], [-7.648, 2.807, -10.499], [-3.864, 2.754, -10.295], [-7.768, 0.172, -9.395], [-3.863, 0.131, -9.26], [-5.789, 2.638, -7.853], [-1.902, 2.65, -7.844], [-7.694, 4.061, -7.599], [-3.852, 4.006, -7.518], [-5.783, 1.392, -5.83], [-1.917, 1.393, -5.827], [-3.849, 0.044, -5.719], [-0.003, 0.028, -5.733], [-3.846, 4.08, -3.846], [0.0, 4.08, -3.846], [-1.923, 2.72, -3.846], [-5.77, 2.72, -3.846], [-1.923, 1.36, -1.923], [-5.77, 1.36, -1.923], [0.0, 0.0, -1.923], [-3.846, 0.0, -1.923], [0.0, 4.08, 0.0], [-3.846, 4.08, 0.0], [-5.77, 2.72, 0.0], [-1.923, 2.72, 0.0], [-5.77, 1.36, 1.923], [-1.923, 1.36, 1.923], [-3.846, 0.0, 1.923], [0.0, 0.0, 1.923], [-3.846, 4.08, 3.846], [0.0, 4.08, 3.846], [-1.923, 2.72, 3.846], [-5.77, 2.72, 3.846], [-1.926, 1.356, 5.767], [-5.768, 1.355, 5.76], [-0.002, -0.009, 5.775], [-3.846, 0.002, 5.769], [-5.75, 2.718, 7.672], [-0.006, 4.045, 7.685], [-1.947, 2.707, 7.691], [-3.843, 4.096, 7.703], [-7.696, 0.004, 9.561], [-5.779, 1.336, 9.567], [-1.906, 1.358, 9.619], [-3.84, 5.394, 9.685], [-5.941, 2.7, 11.448], [-1.747, 2.76, 11.525], [-3.865, 3.962, 11.614], [-7.676, 4.324, 11.609], [-3.779, 1.161, 12.982], [-0.09, 1.164, 13.28], [-5.794, 3.854, 14.21], [-1.872, 3.798, 14.314], [-5.772, 1.059, 15.416], [-1.913, 0.807, 15.546], [-3.731, 2.384, 15.921], [-0.077, 2.41, 15.934], [-4.013, 5.068, 17.201], [-7.499, 5.066, 17.23], [-5.753, 2.36, 18.056], [-1.905, 2.316, 18.294], [-7.498, 2.316, 20.784], [-5.758, 5.045, 20.358], [-4.012, 2.325, 20.761], [-1.902, 5.025, 20.66], [-3.941, 4.986, 23.162], [-1.926, 2.282, 23.153], [0.123, 4.961, 23.189], [-5.704, 2.289, 23.344]]}}], "notes_on_the_results": {"notes": ["in its cell the two crystals have mixed, so the interface isn't abrupt: the barrier there is that of the mixed layer found, and not of the contact's own crystal and face, and the interface energy includes the heat of that reaction, as far as this thin cell and short search let it go", "the search could add or remove atoms at the chemical potentials given, as if from a reservoir, and the interface energy includes what that gained; had the two crystals been their only source, with pure elements left over, the same cells would give −0.40 J/m², or less if those elements reacted in turn"]}, "run_times": ["structure search with the learned potential PET-MAD, 3 runs (79 to 147 atoms): 426 to 933 s each on 16 vCPUs (AMD EPYC, Intel Xeon).", "r²SCAN relaxation in our DFT code (79 atoms): 95 s on 16 vCPUs (AMD EPYC).", "r²SCAN single point in our DFT code (79 atoms): 270 s on 16 vCPUs (Intel Xeon)."]}